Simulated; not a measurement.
{"reaction": "PbCl2 → PbCl + Cl", "what": "Loss of Cl from lead dichloride as a radical, in the gas", "about": "Each species is calculated as one uncharged molecule in vacuum, in its lowest form found, whatever its form in a real solid, liquid or vapour. Molecules are chosen to fill series, and some have never been made.", "series": ["Loss of Cl from MCl2 as a radical, in the gas", "Loss of X from PbX2 as a radical, in the gas", "Loss of Cl from PbClₙ as a radical, in the gas"], "method": {"program": "The DFT code, in Gaussian basis sets, with all electrons and scalar relativity (X2C).", "structures": "Shapes, conformers and spins were searched with the learned potential OrbMol-v2. The lowest few of each spin were then relaxed in PBE0-D3(BJ), which also gave the harmonic vibrations. That used x2c-TZVPPall on C and H, and the energies' basis on other atoms.", "energies": "Single points on those structures, each with a search for lower electronic states, in x2c-TZVPPall (quadruple zeta from K on) with added diffuse functions, and with no counterpoise correction. Open shells are unrestricted, and so is a singlet where that lowers it. Each species has the spin that is lowest in ωB97M-V, which is the main method. ωB97M(2) is a double hybrid.", "CCSD(T)": "On restricted Hartree–Fock orbitals, in x2c-TZVPPall, plus MP2's change on going to x2c-QZVPPall with added diffuse functions. Hf to Hg instead have cc-pwCVTZ-PP and cc-pwCVQZ-PP, with core potentials. The valence is correlated, with any shells just under it, and the rest is frozen. It isn't extrapolated to a complete basis.", "thermal_terms": "An ideal gas at 1 bar, of rigid rotors with PBE0-D3(BJ)'s unscaled harmonic vibrations. The entropy of modes under about 100 cm⁻¹ is damped by Grimme's formula. Only one conformer counts, so entropies and free energies of floppy molecules are rough. All the methods share these terms, and the spin–orbit shift.", "charges_and_bond_orders": "Intrinsic charges and spin populations come from the DFT code's own form of intrinsic atomic orbitals, and bond orders are Wiberg–Mayer indices in similar orbitals.", "spin_orbit_coupling": "Its shift is that of self-consistent two-component PBE0, in a triple-zeta basis with spin–orbit core potentials on heavy atoms. A light degenerate radical has its first-order lowering instead, and a free F, Cl or Br atom has its hydride's shift plus that lowering (an atom's from the DFT code's built-in PBE atom)."}, "check_against_measurements": "On 36 measured main-group bond enthalpies (nearly all to H, halogens or alkyls, and none of them to Ga or In), ωB97M-V is off by a mean of 10 kJ/mol (3.1%), and passes the marks that were set beforehand. Its changes between like molecules are 18% off, and 40 of the 40 clear ones have the right sign. The other methods' mean errors are PBE0-D3(BJ) 4.7% on 39, r²SCAN-D4 5.4% on 39, ωB97M(2) 3.3%, CCSD(T) 3.3% on 38. Cases that the two ωB97M functionals were probably fitted to don't count for those.", "check_of_the_search": "Of 139 random reactions that were searched again, with 2.5 times the effort and other random starts, 0 of 263 species and 2 of 32 saddles came out over 4 kJ/mol lower. The largest fall in a barrier was 41 kJ/mol (13%). The reaction enthalpies moved by a mean of 0.1 kJ/mol (0.04%). That leaves out 1 whose repeat hadn't ended.", "doubts": ["PbCl has a degenerate ground state, whose spin–orbit lowering (about 40 kJ/mol to first order) is treated only roughly, and may be missed in part or wholly. Every method shares that error."], "products_less_reactants": {"enthalpy_at_298_K_kJ_per_mol": {"ωB97M-V": 323.9, "PBE0-D3(BJ)": 327.4, "r²SCAN-D4": 332.9, "ωB97M(2)": 323.6, "CCSD(T)": 319.2}, "agreement": "The 5 values agree on its sign. They span 14 kJ/mol, or 4% of ωB97M-V's.", "its_parts_kJ_per_mol": {"ωB97M-V electronic energy": 382.8, "spin–orbit shift": -58.5, "PBE0-D3(BJ) zero-point energy": -2.5, "heating to 298 K": 2.0}, "PBE0-D3(BJ)_entropy_at_298_K_J_per_mol_K": 112, "ωB97M-V_Gibbs_energy_at_1_bar_kJ_per_mol": {"298 K": 290, "500 K": 267, "700 K": 244}, "D3(BJ)_dispersion's_part_of_PBE0's_value_kJ_per_mol": 4.6}, "the_broken_bond_in_PBE0-D3(BJ)": {"ligand": "Cl", "distances_Å": {"Pb–Cl": 2.454}, "bond_order": 0.92, "relaxed_force_constant_N_per_m": 175, "ligand's_intrinsic_charge_e": -0.42, "ligand's_Bader_charge_e": -0.58, "electronic_energy_to_part_the_unrelaxed_fragments_kJ_per_mol": 385, "their_relaxation_afterwards_kJ_per_mol": {"the rest": 0, "the ligand": 0}}, "ceilings_on_the_rate": {"method": "A rough ceiling, as no path was searched: the equilibrium constant, times the rate at which the two products would rejoin if every collision of hard spheres 5 Å across did so, and at most kT/h. A barrier to rejoining, a change of spin or the need to line up makes the real rate lower, perhaps by powers of ten. It's the forward rate alone, in the high-pressure limit, so a small molecule at a reactor's pressure can be far slower, and a surface far faster. The rates aren't checked against measurements, and an error of 10 kJ/mol changes one 8-fold at 300 °C. The methods share their entropies, whose error can be tenfold too, and isn't in the spread.", "200 °C": {"log10_of_the_rate_per_s": {"ωB97M-V": -20.0, "PBE0-D3(BJ)": -20.4, "r²SCAN-D4": -21.0, "ωB97M(2)": -20.0, "CCSD(T)": -19.5}, "spread_across_methods_in_powers_of_ten": 1.5, "in_ωB97M-V": {"set_by": "the products' parting", "ΔH_kJ_per_mol": 324, "log10_of_the_prefactor_of_exp(−ΔH/RT)_per_s": 15.8}}, "300 °C": {"log10_of_the_rate_per_s": {"ωB97M-V": -13.8, "PBE0-D3(BJ)": -14.1, "r²SCAN-D4": -14.6, "ωB97M(2)": -13.7, "CCSD(T)": -13.3}, "spread_across_methods_in_powers_of_ten": 1.2, "in_ωB97M-V": {"set_by": "the products' parting", "ΔH_kJ_per_mol": 325, "log10_of_the_prefactor_of_exp(−ΔH/RT)_per_s": 15.8}}, "400 °C": {"log10_of_the_rate_per_s": {"ωB97M-V": -9.4, "PBE0-D3(BJ)": -9.7, "r²SCAN-D4": -10.1, "ωB97M(2)": -9.4, "CCSD(T)": -9.0}, "spread_across_methods_in_powers_of_ten": 1.1, "in_ωB97M-V": {"set_by": "the products' parting", "ΔH_kJ_per_mol": 325, "log10_of_the_prefactor_of_exp(−ΔH/RT)_per_s": 15.8}}}, "species": [{"species": "PbCl2", "name": "lead dichloride", "formula": "Cl2Pb", "spin": "singlet", "spins_tried": ["singlet", "triplet"], "starts_relaxed": {"by the learned potential": 14, "by DFT, until clearly higher": 6}, "in_PBE0-D3(BJ)": {"bonds_to_the_centre": [{"ligand": "Cl", "count": 2, "distances_Å": {"Pb–Cl": 2.454}, "bond_order": 0.92, "relaxed_force_constant_N_per_m": 175, "ligand's_intrinsic_charge_e": -0.42}], "angles_degrees": {"Cl–Pb–Cl": [99]}, "centre's_charge_e": {"intrinsic": 0.83, "Bader": 1.17}, "dipole_moment_D": 4.45, "highest_filled_level_eV": -8.24, "orbital_gap_eV": 5.08, "zero_point_energy_kJ_per_mol": 4.4, "entropy_at_298_K_J_per_mol_K": 314, "strongest_harmonic_infrared_bands_[cm⁻¹,km/mol]": [[305, 89], [324, 40]], "atoms_Å": "Pb 0.000 0.000 0.000; Cl -2.229 -0.954 0.379; Cl 0.903 -1.732 -1.485"}}, {"species": "PbCl", "name": "lead monochloride", "formula": "ClPb", "spin": "doublet", "⟨S²⟩_in_ωB97M-V": 0.753, "spins_tried": ["doublet", "quartet"], "starts_relaxed": {"by the learned potential": 18, "by DFT, until clearly higher": 2}, "in_PBE0-D3(BJ)": {"bonds_to_the_centre": [{"ligand": "Cl", "count": 1, "distances_Å": {"Pb–Cl": 2.46}, "bond_order": 0.98, "relaxed_force_constant_N_per_m": 173, "ligand's_intrinsic_charge_e": -0.41}], "centre's_charge_e": {"intrinsic": 0.41, "Bader": 0.6}, "centre's_intrinsic_spin_population": 0.97, "dipole_moment_D": 3.51, "highest_filled_level_eV": -4.86, "orbital_gap_eV": 1.76, "zero_point_energy_kJ_per_mol": 1.9, "entropy_at_298_K_J_per_mol_K": 261, "strongest_harmonic_infrared_bands_[cm⁻¹,km/mol]": [[312, 60]], "atoms_Å": "Pb 0.000 0.000 0.000; Cl -0.212 -2.437 0.263"}}, {"species": "Cl", "name": "chlorine atom", "formula": "Cl", "smiles": "[Cl]", "spin": "doublet", "⟨S²⟩_in_ωB97M-V": 0.752}], "run_times": ["search over shapes, conformers and spins, with the learned potential OrbMol-v2, 2 runs (2 to 3 atoms): 10 to 16 s each on 4 vCPUs (AMD EPYC).", "PBE0-D3(BJ) relaxations and vibrations, in the DFT code, 3 runs (1 to 3 atoms): 5 to 381 s each on 4 vCPUs (AMD EPYC, Intel Xeon).", "single points in four functionals, with PBE0's charges and bond orders, in the DFT code, 3 runs (1 to 3 atoms): 7 to 60 s each on 4 vCPUs (AMD EPYC, Intel Xeon).", "PBE0 single points without and with spin–orbit coupling, in the DFT code, 3 runs (2 to 3 atoms): 3 to 17 s each on 4 vCPUs (AMD EPYC).", "CCSD(T) in a triple-zeta basis, and MP2 in a quadruple-zeta one, in the DFT code, 2 runs (2 to 3 atoms): 11 to 20 s each on 8 vCPUs (AMD EPYC).", "CCSD(T) in a triple-zeta basis, and MP2 in a quadruple-zeta one, in the DFT code (1 atoms): 4 s on 4 vCPUs (AMD EPYC).", "PBE0-D3(BJ) single points of the two unrelaxed fragments, in the DFT code (2 atoms): 10 s on 4 vCPUs (AMD EPYC)."]}